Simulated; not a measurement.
{"formula": "CsMgH3", "space_group": "R-3m", "property": "point defect", "of": {"defect": "Cs vacancy", "site": ["Cs", "3a", 0, 0, 0]}, "method": {"name": "HSE06 supercell at one k-point, with the atoms held where r²SCAN left them after a search in PBEsol, and corrected for its size", "program": "VASP 6.6.1, with our DFT code for the band gap and the permittivities, and pydefect 0.10.1 for the correction", "known_error": "This sort of defect wasn't checked systematically, but donors' levels deeper than 0.1 eV were 0.3 eV from measured ones on average, and anion vacancies' 0.5 eV; it binds localised holes less deeply than our study in r²SCAN, by up to 2 eV in the widest gaps."}, "notes": ["Only the nearest neighbours are listed, so longer bonds may be left out.", "The remaining notes are on the crystal's structure and ground state.", "The measured crystal that matches it was made under high pressure, and may be only metastable at normal pressure.", "The gap in r²SCAN is typically 20 to 30% too narrow, by our tests."], "caution": "Some of these results are doubtful; see the notes after them.", "values": {"host_band_gap_eV": 3.67, "stable_charges": [0, -1], "further_charges_may_be_stable": true, "transition_levels": [{"charges": "0/-1", "above_valence_band_eV": 1.03, "below_conduction_band_eV": 2.65}]}, "structure": {"cell": {"a": 6.232, "c": 22.249}, "sites": [["Cs", "3a", 0, 0, 0], ["Cs", "6c", 0, 0, 0.2132], ["Mg", "3b", 0, 0, 0.5], ["Mg", "6c", 0, 0, 0.3791], ["H", "9e", 0.5, 0, 0], ["H", "18h", 0.1362, 0.8638, 0.5591]], "relaxed_in": "r²SCAN", "starting_structure": "a measured one, of the deuterated compound, from the Crystallography Open Database"}, "ground_state": {"method": "r²SCAN", "program": "our DFT code", "energy_above_hull_meV_per_atom": 0, "magnetic_order": "none"}, "notes_on_the_results": {"notes": ["Charges from +1 to −1 were calculated, in a supercell of 60 atoms whose images lie 10.3 Å apart. There, at one mean-value k-point, away from Γ, VASP relaxed six defect structures with PBEsol, and then, with r²SCAN, the best at each charge that the defect held. A relaxation stops, often at its first step in the second functional, once it is predicted to gain under 4 meV more in the first or 8 meV in the second, and that gain is counted. One that runs out of steps may have up to 50 meV left. The size correction (after Kumagai and Oba) uses a static permittivity of 7.9. Of two sites it is on the one that is lowest at a charge of −1, by 0.06 eV in PBEsol. Its other charges were started only there, and on another site its levels may differ.", "VASP then ran HSE06 on two of the defect's structures and on the perfect cell, with the atoms held. Those are the states that were stable in r²SCAN or might become so, and the hybrid hasn't tested any other charge. The valence-band top is the perfect cell's highest level, moved by r²SCAN's step from its k-point to the true top, and the gap of 3.7 eV is HSE06's by our DFT code.", "As the Fermi level rises through the gap, the defect's charge goes from 0 to −1. (0/−1) lies 1.03 eV above the valence-band top and 2.65 eV below the conduction-band bottom. No positive state was found to be stable in the gap (but no starting structure put a second hole into the first one's distortion).", "Counting from the valence-band top, the study from r²SCAN's energies, in the same gap, has (0/−1) at 1.09 eV. That study's energy at a charge of 0 isn't plain r²SCAN's, whose self-interaction tends to spread a carrier. The trapped hole's energy is taken from its orbital, as calculated in the same structure without that carrier.", "At a charge of −1, its 12 nearest H (at first 3.12 to 3.20 Å away) move about 0.05 Å outwards, and its 6 nearest Mg (at first 3.74 Å away) move about 0.1 Å inwards. At a charge of 0, with one unpaired electron and 57% of the atoms' spin on two Mg and one H, one H atom nearby moves 3.5 Å towards the site, and then has 1 H at 0.76 Å, while one other H atom moves 1.8 Å towards the site.", "With self-interaction taken out, the study in r²SCAN traps a hole 1.09 eV from the valence-band top, at a charge of 0. Methods can differ by half an eV or more on such a carrier, even on one structure.", "HSE06 often makes so wide a gap too narrow, by a few tenths of an eV or, in the widest, by over 2 eV, so levels may lie further from one edge or both than is given, and one just inside the true gap may be missed.", "Another form of this crystal is 3 meV per atom lower, so this one may be unstable to a distortion that this supercell can't hold."]}, "run_times": {"this_property": ["Our DFT code, r²SCAN single point (15 atoms, 49 k-points): 6 s on 4 vCPUs (Intel Xeon).", "Our DFT code, HSE06 single point with band energies (15 atoms, 25 k-points, bands at 2 k-points): 21 s on 16 vCPUs (AMD EPYC).", "Our DFT code, r²SCAN single point with band energies (15 atoms, 108 k-points, bands at 4 k-points): 10 s on 4 vCPUs (Intel Xeon).", "Our DFT code, r²SCAN DFPT Γ-point phonons, permittivity and Born charges with their ground state (15 atoms, 49 k-points, further k-points of its own for the field's response): 17 s on 16 vCPUs (AMD EPYC).", "pydefect, finite-size charge corrections, 19 runs: 2 to 4 s each on 4 vCPUs, summing to 48 s.", "Its runs, timed or not, include those on the perfect crystal, and the semilocal search for the defect's structures."]}}